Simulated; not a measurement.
{"formula": "SrAl2TeO6", "space_group": "C2/c", "property": "large polarons", "method": {"name": "r²SCAN, by Fröhlich's model and Feynman's solution of it, from the band masses, the Born charges and the vibrations at Γ", "program": "dft", "known_error": "In our tests on six simple semiconductors and halides, the electrons' coupling lay within 20% of the value that follows from measurements in five (listed by Devreese, arXiv:cond-mat/0004497) and was half of it in CuCl (whose measured phonon we took from memory), and holes, edges of d or f bands and compounds of Pb, Bi or Po weren't tested."}, "notes": ["Spin–orbit coupling is left out. Where an edge is made of the levels of Te, other than s levels, it can change that carrier's mass severalfold, and the other values change with the mass.", "Masses are in electron masses, at the polar phonons' energy from each band edge, and α is the Fröhlich coupling. The model leaves out short-range forces, which can trap a carrier whatever its α.", "Here k is in the reciprocal vectors of the cell that is given.", "The remaining notes are on the crystal's structure and ground state.", "The gap in r²SCAN is typically 20 to 30% too narrow, by our tests."], "caution": "Some of these results are doubtful; see the notes after them.", "values": {"electron_frohlich_coupling": 4.31, "electron_polaron_binding_meV": 302, "electron_polaron_mass_m_e": 8.1, "hole_frohlich_coupling": 7.96, "hole_polaron_binding_meV": null, "hole_polaron_mass_m_e": null, "mean_longitudinal_polar_phonon_meV": 65}, "structure": {"cell": {"a": 10.398, "b": 9.767, "c": 5.727, "beta": 106.48}, "sites": [["Sr", "4e", 0, 0.158, 0.25], ["Al", "8f", 0.2162, 0.0935, 0.7994], ["Te", "4e", 0, 0.6308, 0.25], ["O", "8f", 0.115, 0.2388, 0.6688], ["O", "8f", 0.1169, 0.3524, 0.1063], ["O", "8f", 0.1682, 0.0147, 0.0392]], "relaxed_in": "r²SCAN", "starting_structure": "a calculated one from the Alexandria database"}, "ground_state": {"method": "r²SCAN", "program": "dft", "energy_above_hull_meV_per_atom": 50, "magnetic_order": "none"}, "notes_on_the_results": {"notes": ["ε∞ is 3.24 and ε₀ is 8.31, and 1/ε∞ − 1/ε₀, as a mean over directions, is 0.187. The longitudinal polar modes that screen most lie between 28 and 110 meV. One mean stands for them only roughly.", "Electrons, at a point near k = (0.64, 0, −0.01): the conductivity mass is 2.7, and α uses ⟨√m⟩² = 2.4. Summed over the polar modes, α is 4.31, and with a mean phonon of 66 meV the length √(ħ/2mω) is 4.9 Å. The polaron is bound by 302 meV, and its mass is 8.1. So heavy a carrier, with so short a length, may really be a small polaron, which this model doesn't describe.", "Holes, at the zone-boundary point k = (0.5, 0.5, 0): the conductivity mass is 6.1, and α uses ⟨√m⟩² = 8.0. Summed over the polar modes, α is 7.96, and with a mean phonon of 65 meV the length √(ħ/2mω) is 2.7 Å. The polaron is bound by 630 meV, and its mass is 390. With the band's anisotropy, the coupling adds to the polaron's mass, to first order, as α = 11.44 would in a round band. By direction and band, the masses run from about 1.5 to 43 or more, so one mass stands for them only roughly. The polaron's binding and mass count as no value, since so strongly coupled a carrier may well trap itself and hop, which a large polaron's model doesn't describe. Many carriers would lie further from the edge than the band was followed, so the conductivity mass and the polaron's mass are rough.", "Each band within 0.12 eV of an edge is calculated out to 0.4 Å⁻¹ from it, and interpolated smoothly between the calculated directions. The conductivity mass is from the carriers' mean squared speed in those bands, by Boltzmann's weights. Their kT is set to two fifths of the phonons' energy, so that a parabolic band's current would be carried at that energy.", "For the coupling and the range of masses, a band is taken as a parabola in each direction, which understates α and the polaron's mass where it flattens further out. Where it doesn't reach the phonons' energy, the parabola is fitted where it comes nearest to that, and is rough. In the coupling, a split-off band counts by its Boltzmann factor at 300 K, or is left out if it's over 0.04 eV away and flat in some direction. A polaron's mass is the conductivity mass times the factor that Feynman's whole solution gives for the ellipsoid that best fits its band."]}, "run_times": {"this_property": ["r²SCAN DFPT Γ-point phonons, permittivity and Born charges with their ground state (20 atoms, 36 k-points, further k-points of its own for the field's response): 93 s on 16 vCPUs (Intel Xeon).", "r²SCAN single point with band energies, 2 runs (20 atoms, 36 k-points): 18 s (bands at 189 k-points) and 24 s (bands at 197 k-points) on 16 vCPUs (Intel Xeon).", "r²SCAN single point with band energies (20 atoms, 36 k-points, bands at 1 k-point): 16 s on 4 vCPUs (Intel Xeon).", "Together these used 37 vCPU-minutes."]}}